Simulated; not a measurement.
{"formula": "Sr2Pd7ZnP3", "space_group": "I-4m2", "property": "relaxed structure and formation energy", "method": {"name": "r²SCAN", "program": "dft", "known_error": "On compounds other than oxides and halides in our tests, it missed measured formation enthalpies by 0.06 eV per atom and volumes by 1.6% on average. Its competing phases and elements may have used any of our builds. Put on one zero, their energies agreed within 0.13 meV per atom in nine of ten, but about one magnetic run in fifty ended in another state."}, "notes": ["A learned potential took the relaxation's first steps, and DFT finished it. No distortion of lower symmetry was looked for, except any that an order of spins or orbitals brings, so the crystal may be unstable against one.", "The hull is built from a list of measured and predicted phases of these elements, in the same method. Most of those were relaxed by a learned potential and then loosely by DFT, which in a few left the potential's cell as it was.", "In our tests the cohesive energies of 22 transition metals missed by 0.4 eV per atom on average, and a compound carries its elements' errors in proportion.", "The states at the Fermi level are averaged over about 0.1 eV.", "A label such as Pd1 counts that element's sites, in the structure's order.", "Our list of phases has no other structure of this formula, so none was compared."], "structure": {"cell": {"a": 4.177, "c": 26.049}, "sites": [["Sr", "4e", 0, 0, 0.3381], ["Pd", "2a", 0, 0, 0], ["Pd", "4e", 0, 0, 0.2081], ["Pd", "4f", 0, 0.5, 0.0671], ["Pd", "4f", 0, 0.5, 0.5679], ["Zn", "2b", 0, 0, 0.5], ["P", "2c", 0, 0.5, 0.25], ["P", "4e", 0, 0, 0.1159]], "relaxed_in": "r²SCAN", "before_relaxation": {"source": "a calculated one, made by putting other elements into a structure from the Materials Project or the Crystallography Open Database and relaxing it with the learned potential PET-OMat", "space_group": "I-4m2", "cell": {"a": 4.203, "c": 26.35}, "sites": [["Sr", "4e", 0, 0, 0.3368], ["Pd", "2a", 0, 0, 0], ["Pd", "4e", 0, 0, 0.2076], ["Pd", "4f", 0, 0.5, 0.0683], ["Pd", "4f", 0, 0.5, 0.5694], ["Zn", "2b", 0, 0, 0.5], ["P", "2c", 0, 0.5, 0.25], ["P", "4e", 0, 0, 0.1149]]}}, "values": {"formation_energy_eV_per_atom": -0.815, "energy_above_hull_meV_per_atom": 15, "cohesive_energy_eV_per_atom": 4.19, "band_gap_eV": 0.0, "states_at_fermi_level_per_eV_per_atom": 0.39, "unenhanced_sommerfeld_coefficient_mJ_per_K2_per_mol_of_atoms": 0.91, "density_g_per_cm3": 7.88, "volume_Å3_per_atom": 17.48, "magnetic_order": "none", "dimensions_of_bonding": 3, "is_polar": false, "nearest_neighbours_Å": {"Pd–P": 2.36, "Pd–Pd": 2.72, "Pd–Zn": 2.72, "Sr–P": 3.1}, "neighbours": {"Sr": "6 P (2 at 3.10 and 4 at 3.19 Å) and 8 Pd (4 at 3.19, 2 at 3.22 and 2 at 3.23 Å) [SrP₆ trigonal prism]", "Pd1": "8 Pd (4 at 2.72 and 4 at 2.74 Å), 4 Zn at 2.95 Å and 2 P at 3.02 Å", "Pd2": "3 P (2 at 2.36 and 1 at 2.40 Å) [PdP₃ trigonal plane]", "Pd3 and Pd4": "2 P at 2.43 to 2.45 Å (117 to 118° apart), 6 Pd at 2.72 to 2.95 Å and 2 Zn at 2.72 to 2.74 Å", "Zn": "12 Pd (4 at 2.72, 4 at 2.74 and 4 at 2.95 Å) [cuboctahedron]", "P1": "4 Pd at 2.36 Å and 4 Sr at 3.10 Å [distorted PPd₄Sr₄ triangular dodecahedron]", "P2": "6 Pd (5 at 2.40 to 2.45 and 1 at 3.02 Å) and 4 Sr at 3.19 Å"}, "lowest_mixture_of_other_formulas": [{"formula": "Sr2Pd4P3", "space_group": "I-4m2", "share_of_atoms": 0.415, "formation_energy_eV_per_atom": -0.967, "structure_is_by_analogy": true}, {"formula": "SrPd6P2", "space_group": "Pa-3", "share_of_atoms": 0.277, "formation_energy_eV_per_atom": -0.739, "structure_is_by_analogy": true}, {"formula": "PdZn", "space_group": "P4/mmm", "share_of_atoms": 0.154, "formation_energy_eV_per_atom": -0.596, "structure_is_from": "the Materials Project"}, {"formula": "SrPd3P", "space_group": "I4_1md", "share_of_atoms": 0.154, "formation_energy_eV_per_atom": -0.86, "structure_is_from": "OQMD"}], "energy_above_that_mixture_meV_per_atom": 15}, "notes_on_the_results": {"notes": ["Through its 6 P, Sr shares faces with 2 Sr, edges with 2 Sr and 9 Pd, and corners with 8 Sr (Sr–P–Sr 123 to 136°) and 14 Pd. Through its 2 P, Pd1 shares corners with 8 Sr and 10 Pd (Pd–P–Pd 59 to 180°). Through its 3 P, Pd2 shares edges with 5 Sr, and corners with 2 Sr and 11 Pd (Pd–P–Pd 102 to 180°). Through their 2 P, Pd3 and Pd4 each share edges with 2 Sr, and corners with 4 Sr and 10 Pd (Pd–P–Pd 59 to 121°). That count leaves out Zn.", "The formation energy is relative to fcc Sr (ferromagnetic in r²SCAN, unlike the real metal; the moments lower that metal by about 8 meV per Sr atom), fcc Pd (ferromagnetic in r²SCAN, unlike the real metal; the moments lower that metal by about 10 meV per Pd atom), hcp Zn and black P (measured enthalpies usually start from red P or else from white P, which lies higher).", "No lower state came from starting with parallel spins."]}, "run_times": {"relaxation_and_ground_state": ["The learned potential PET-MAD, first guess at the structure, which DFT may not use (13 atoms): 14 s on 4 vCPUs (AMD EPYC).", "r²SCAN single point, 5 runs (13 atoms): from 12 s (144 k-points, light settings) to 27 s (400 k-points) on 4 vCPUs (AMD EPYC), summing to 99 s.", "r²SCAN relaxation (13 atoms, 243 k-points, 6 steps): 16 s on 16 vCPUs (AMD EPYC).", "r²SCAN single point with band energies (13 atoms, 200 k-points, bands at 106 k-points): 17 s on 16 vCPUs (AMD EPYC).", "Together these used 16 vCPU-minutes."]}}